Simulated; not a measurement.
{"formula": "NaBaTiNbO6", "space_group": "F-43m", "property": "electric field gradients and quadrupole couplings", "method": {"name": "r²SCAN", "program": "dft", "known_error": "In our tests on 74 crystals, 83 quadrupole couplings of various elements lay typically 10% from the measured ones, and within 25% four times in five, though small ones can be far off."}, "notes": ["The gradients are for atoms at rest. Vzz is the tensor's principal value of largest size. A coupling is the size of eQVzz/h, for the isotope's tabulated quadrupole moment Q (Stone, IAEA, INDC(NDS)-0833, 2021).", "The remaining notes are on the crystal's structure and ground state.", "The gap in r²SCAN is typically 20 to 30% too narrow, by our tests."], "structure": {"cell": {"a": 7.941}, "sites": [["Na", "4a", 0, 0, 0], ["Ba", "4b", 0.5, 0.5, 0.5], ["Ti", "4c", 0.25, 0.25, 0.25], ["Nb", "4d", 0.75, 0.75, 0.75], ["O", "24g", 0.0012, 0.25, 0.25]], "relaxed_in": "r²SCAN", "starting_structure": "a calculated one from the Materials Project"}, "values": {"sites": {"Na": {"Vzz_1e21_V_per_m2": 0.0}, "Ba": {"Vzz_1e21_V_per_m2": 0.0}, "Ti": {"Vzz_1e21_V_per_m2": 0.0}, "Nb": {"Vzz_1e21_V_per_m2": 0.0}, "O": {"Vzz_1e21_V_per_m2": 1.9, "asymmetry": 0.37, "Vzz_axis": "along ⟨100⟩ (along its bonds to Nb and Ti)", "isotope": "17O", "quadrupole_coupling_size_MHz": 1.18, "highest_NQR_line_MHz": 0.344}}}, "ground_state": {"method": "r²SCAN", "program": "dft", "energy_above_hull_meV_per_atom": 25, "magnetic_order": "none"}, "notes_on_the_results": {"notes": ["By Löwdin's projections, O's p orbital along the axis of Vzz holds 1.62 electrons, and the two across it 1.68 each on average. These counts move charge from anions to cations, so they compare only between sites with like neighbours, and to about 0.03 electron. In our tests an imbalance of under 0.2 electron followed the gradient poorly."]}, "run_times": {"this_property": ["r²SCAN single point with electric field gradients (10 atoms, 7×7×7 k-mesh): 12 s on 4 vCPUs (Intel Xeon).", "r²SCAN single point (10 atoms, 7×7×7 k-mesh): 16 s on 4 vCPUs (Intel Xeon).", "Together these used 1.9 vCPU-minutes."]}}